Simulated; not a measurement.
{"formula": "K2ZrGe2O6", "space_group": "C2/m", "property": "refractive index and optical absorption", "method": {"name": "r²SCAN by independent particles, moved to HSE06's gap, without excitons, local fields, phonons or spin–orbit coupling", "program": "dft", "known_error": "In our tests on 54 crystals with direct gaps over 1.2 eV, it missed the refractive index measured below the gap by 3% on average, while Abbe numbers were about a quarter too high, and absorption near the edge was often only half the measured."}, "notes": ["Coordinates of k are in the reciprocal axes of the conventional cell.", "The remaining notes are on the crystal's structure and ground state.", "The gap in r²SCAN is typically 20 to 30% too narrow, by our tests."], "values": {"refractive_index_at_long_wavelengths": 1.84, "electronic_permittivity": 3.38, "refractive_index_at_589_nm": 1.88, "refractive_index_at_589_nm_by_polarisation": {"along b": 1.87, "at 6° from c": 1.87, "nearly perpendicular to the bc plane": 1.89}, "birefringence_at_long_wavelengths": 0.021, "birefringence_at_589_nm": 0.023, "abbe_number": 34, "onset_of_direct_absorption_at_1_per_μm_eV": 5.07, "onset_above_band_gap_eV": 0.26, "onset_of_direct_absorption_at_10_per_μm_eV": 5.64, "direct_absorption_at_589_nm_per_μm": 0, "efficiency_of_an_ideal_solar_cell_0.5_μm_thick_by_direct_absorption_percent": 0.0}, "structure": {"cell": {"a": 9.901, "b": 5.806, "c": 6.822, "beta": 121.72}, "sites": [["K", "4i", 0.209, 0, 0.6863], ["Zr", "2a", 0, 0, 0], ["Ge", "4i", 0.4519, 0, 0.2972], ["O", "4i", 0.2436, 0, 0.1324], ["O", "8j", 0.0283, 0.2521, 0.2401]], "relaxed_in": "r²SCAN", "starting_structure": "a calculated one from the Alexandria database"}, "ground_state": {"method": "r²SCAN", "program": "dft", "energy_above_hull_meV_per_atom": 15, "magnetic_order": "none"}, "notes_on_the_results": {"notes": ["Every transition is moved up by 0.94 eV, which makes the least direct gap 4.99 eV, as in HSE06. The band gap in HSE06 is 4.81 eV, and without phonons nothing is absorbed between the two.", "The transition across r²SCAN's least direct gap, at the zone-boundary point k = (1, 0, −0.5), is allowed: its Kane energy 2|p|²/m is 1.71 eV, as a mean over polarisations.", "Some polarisation reaches 1 per μm at 5.00 eV, and at 5.40 eV all of them do, a spread of 0.40 eV. The first polarisation lies at 48° from c and the last at 11° from a, 85° apart.", "Up to 12 eV, the mean ε₂, smoothed by 0.1 eV, has peaks of 5.8 at 7.1 eV and 3.1 at 10.9 eV.", "The onsets share the error of HSE06's gap. In our tests on crystals other than halides to which it gave 4 to 6 eV, HSE06 missed 14 measured band gaps by 0.4 eV on average, nearly always too narrow, and 28 edges of absorption by as much, either way."]}, "run_times": {"this_property": ["HSE06 single point with band energies (11 atoms, 36 k-points, bands at 4 k-points): 11 s on 16 vCPUs (Intel Xeon).", "r²SCAN single point with independent-particle optics (11 atoms, 100 k-points, 88 bands, k·p interpolation between the k-points): 49 s on 4 vCPUs (Intel Xeon).", "r²SCAN single point with independent-particle optics (11 atoms, 100 k-points, 1 k-point for the optics, 26 empty bands): 25 s on 4 vCPUs (Intel Xeon).", "Together these used 7.9 vCPU-minutes."]}}